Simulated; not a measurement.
{"formula": "AgAu2Zn3", "space_group": "Cmmm", "property": "optical response and colour of a metal", "method": {"name": "r²SCAN", "program": "dft", "known_error": "In our tests on 21 metals, its reflectance near 633 nm missed the measured one by 4 percentage points in the median, but by 19 to 28 in copper, TiN and AuAl₂, and in an earlier test by 38 in VN."}, "notes": ["The spectrum is that of independent particles, without local fields or spin–orbit coupling. The free electrons' damping isn't calculated, but taken as 0.1 eV. The transitions between bands are smeared by 0.1 eV, and their lifetimes, which would smooth peaks and dips, are left out.", "A reflectance is a flat surface's at normal incidence, and the colour is that of its mirror reflection in daylight. They and ε are means over polarisations. The film is free-standing and has that mean ε, and the sunlight is AM1.5G. The sphere is far smaller than the wavelength, and a value for a range is a mean over photon energy. The dip is the lowest clear local minimum from 390 to 750 nm, and its place is only rough.", "r²SCAN puts the filled d bands of Au too high, so any transitions from them begin too low, in a true metal by some tenths of an eV.", "The lowest plasmon is taken as the first energy at which ε₁ rises through zero with an ε₂ under 2, or under 5 if that zero is sharp."], "values": {"unscreened_plasma_energy_of_free_electrons_eV": 8.43, "least_unscreened_plasma_energy_over_polarisations_eV": 7.94, "polarisation_of_plasmon_and_onset": "none, as they are those of the mean ε", "lowest_plasmon_eV": null, "interband_onset_eV": null, "reflectance_percent": {"450 nm": 62, "550 nm": 69, "633 nm": 77, "650 nm": 79}, "permittivity_at_633_nm": {"ε1": -14, "ε2": 9.5}, "dip_in_reflectance": {"wavelength_nm": 440, "reflectance_percent": 61}, "interband_ε2": {"0.5 eV": 96, "0.75 eV": 29, "1 eV": 13, "1.25 eV": 7.0, "1.5 eV": 5.2, "2 eV": 8.8, "3 eV": 11, "5 eV": 3.3}, "plasmonic_quality_−ε1/ε2_at_633_nm": 1.5, "colour_CIELAB": {"L*": 87, "a*": 3, "b*": 6, "C*": 7}, "sunlight_absorbed_by_an_opaque_piece_percent": 18, "daylight_through_a_10_nm_film_percent": 33, "width_of_hyperbolic_range_eV": 0.0, "absorption_of_a_small_sphere_in_water_um2_per_um3": {"400 to 700 nm": 18, "700 to 1350 nm": 1.3}, "mean_interband_ε2_from_800_to_2500_nm": 22}, "structure": {"cell": {"a": 4.375, "b": 13.149, "c": 3.253}, "sites": [["Ag", "2a", 0, 0, 0], ["Au", "4i", 0, 0.339, 0], ["Zn", "2c", 0.5, 0, 0.5], ["Zn", "4j", 0, 0.1716, 0.5]], "relaxed_in": "r²SCAN", "starting_structure": "a calculated one from the Alexandria database"}, "ground_state": {"method": "r²SCAN", "program": "dft", "energy_above_hull_meV_per_atom": 11, "magnetic_order": "none"}, "notes_on_the_results": {"notes": ["The free electrons' plasma energy is 8.43 eV (8.8 along a, 7.9 along b and 8.6 along c). The mean ε₁ first rises through zero at 6.63 eV, but with an ε₂ of 3.0 that is too damped to count as a plasmon. With such a loss a zero counts only if its width is under a fifth of its energy, and this one's width is more than that energy. The mean ε has no plasmon up to 21 eV.", "Up to 8 eV, the mean ε₂ of the transitions between bands has a local peak of 11 at 2.9 eV. It is already over 1 at 0.3 eV, the lowest energy that is looked at, so no onset is given.", "At 633 nm, depending on the polarisation, it reflects 80% along a, 77% along b and 74% along c, a contrast of 7 points by the unrounded values.", "Between 0.5 and 5 eV, a small sphere of it in water absorbs with its most prominent peak at 4.88 eV, where its cross-section for each volume is 137 μm² per μm³ and ε is −2.5 + 3.2i for the polarisation that absorbs most. The sphere's plasmon needs ε₁ near −3.5 and a small ε₂.", "From 6.56 eV to 6.82 eV, ε₁ is negative for one polarisation and positive for another. But to count as hyperbolic it has to be larger in size than ε₂ in both, and no such range is 0.05 eV wide. Within that stretch it comes nearest at 6.64 eV, where ε is 0.03 + 3.0i along a, 0.10 + 3.0i along b and −0.10 + 2.9i along c."]}, "run_times": {"this_property": ["r²SCAN single point with independent-particle optics (6 atoms, 640 k-points, 160-point k-mesh for the optics, 77 bands, k·p interpolation between the k-points): 61 s on 4 vCPUs (AMD EPYC)."]}}